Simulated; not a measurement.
{"formula": "ErSi2", "space_group": "P6/mmm", "property": "relaxed structure and ground state", "method": {"name": "r²SCAN0", "program": "our DFT code", "in_general": "The crystal is relaxed with density functional theory in our DFT code, a plane-wave PAW code, using r²SCAN0, a hybrid of r²SCAN with a quarter of exact exchange, with spin. DFT starts from a learned potential's guess (PET-MAD or PET-OMat) where that lies near the starting structure, and from the starting structure too where the guess goes far. A few collinear magnetic orders are tried wherever a moment survives, and the relaxation keeps the starting symmetry unless such an order lowers it. All this is at 0 K, for perfectly ordered crystals, without zero-point energy, spin–orbit coupling, a Hubbard U or long-range dispersion forces. Here r²SCAN relaxes each crystal first and searches its magnetic orders. r²SCAN0 then relaxes it again on a coarser k-mesh, and its energy is corrected to the usual mesh by the change that r²SCAN shows between the two. In HSE06, where we tested it, that leaves an error of about 2 meV per atom in an insulator, and up to 20 in a metal. Where both functionals give a crystal no moments and a gap of over 0.15 eV, and r²SCAN shows that the coarser mesh displaces its structure, that is corrected in the same way.", "caveats": ["Holding 4f in the core can leave false steps in formation energy against La and Lu, which keep it in the valence. We haven't measured them in r²SCAN0. A frozen 4f shell overstates the lanthanides' contraction. In our r²SCAN tests against measured cells, insulators' volumes were typically 2% too large with Pr or Nd and 1 to 2% too small with Dy to Tm, against 0.5% too large with Y, La or Lu.", "The real crystal lacks some of its Si. This is the ideal structure, with none missing.", "Our PAW files hold the 4f electrons of Er in the core, as those of a trivalent ion, so its 4f moments and levels are left out unless a method treats that shell by name."]}, "notes": ["Er is calculated as trivalent, with its 4f electrons held in the core, so their moment and levels are left out. Its PAW file is pslibrary's, regenerated by Quantum ESPRESSO 7.5's atomic code with an added f projector that was set by agreement with VASP.", "Holding 4f in the core can leave false steps in formation energy against La and Lu, which keep it in the valence. We haven't measured them in r²SCAN0. A frozen 4f shell overstates the lanthanides' contraction. In our r²SCAN tests against measured cells, insulators' volumes were typically 2% too large with Pr or Nd and 1 to 2% too small with Dy to Tm, against 0.5% too large with Y, La or Lu.", "r²SCAN0 began from r²SCAN's result, and ran on a coarser k-mesh. Its energy is corrected to the usual mesh by the change that r²SCAN shows between the two, which in a metal leaves it uncertain by 5 to 20 meV per atom."], "values": {"volume_Å3_per_atom": 18.32, "density_g_per_cm3": 6.75, "formation_energy_eV_per_atom": -0.475, "band_gap_eV": 0.0, "magnetic_order_without_4f_moments": "none"}, "structure": {"cell": {"a": 4.039, "c": 3.89}, "sites": [["Er", "1a", 0, 0, 0], ["Si", "2d", "1/3", "2/3", 0.5]], "relaxed_in": "r²SCAN0", "starting_structure": "a calculated one from the Materials Project", "before_relaxation": {"space_group": "P6/mmm", "cell": {"a": 4.07, "c": 3.862}, "sites": [["Er", "1a", 0, 0, 0], ["Si", "2d", "1/3", "2/3", 0.5]]}}, "notes_on_the_results": {"notes": ["Relaxed ErSi₂: space group P6/mmm, 3 atoms in the primitive cell, 18.32 Å³ per atom, 6.75 g/cm³", "Neighbours: Er has 12 Si at 3.04 Å. Si has 3 Si at 2.33 Å and 6 Er at 3.04 Å. The shortest Er–Er distance is 3.89 Å.", "Formation energy: −0.475 eV per atom, from hcp Er (space group P6_3/mmc, with weak ferromagnetic 5d moments in r²SCAN0) and Si (space group Fd-3m).", "Magnetism: no moments. Er's 4f moment is left out, since its 4f electrons are held in the core. No lower state with moments came from a search in r²SCAN.", "r²SCAN had relaxed the crystal to 18.49 Å³ per atom.", "Band gap (r²SCAN0): none, so it is a metal."]}, "run_times": {"this_calculation": ["The learned potential PET-OMat, first guess at the structure, which DFT may not use (3 atoms): 8 s on 4 vCPUs (AMD EPYC).", "Our DFT code, r²SCAN single point, 13 runs: from 4 s (3 atoms, 6×6×6 k-mesh, spin-polarised) to 19 s (3 atoms, 17×17×17 k-mesh) on 4 vCPUs, summing to 1.9 min.", "Our DFT code, r²SCAN relaxation, 2 runs (3 atoms, 6 steps): 7 s (810 k-points) and 18 s (4,352 k-points) on 4 vCPUs (Intel Xeon).", "Our DFT code, r²SCAN0 relaxation (3 atoms, 8×8×8 k-mesh, 5 steps): 67 s on 16 vCPUs (AMD EPYC).", "Together these used 28 vCPU-minutes."]}}